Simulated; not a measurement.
{"formula": "CuSbS2", "space_group": "Pnma", "property": "relaxed structure and formation energy", "method": {"name": "r²SCAN+rVV10", "program": "dft", "known_error": "On layered crystals in our tests, it missed measured formation enthalpies by 0.08 eV per atom and volumes by 1.9% on average. Its competing phases and elements may have used one too. Put on one zero, their energies agreed within 0.13 meV per atom in nine of ten, but about one magnetic run in fifty ended in another state."}, "notes": ["A learned potential took the relaxation's first steps, and DFT finished it. No distortion of lower symmetry was looked for, except any that an order of spins or orbitals brings, so the crystal may be unstable against one.", "The values with spin–orbit coupling rest on a further run, with no atom moved. All the others leave it out.", "The hull is built from a list of measured and predicted phases of these elements, in the same method. Most of those were relaxed by a learned potential and then loosely by DFT, which in a few left the potential's cell as it was.", "In our tests the cohesive energies of 22 transition metals missed by 0.4 eV per atom on average, and a compound carries its elements' errors in proportion.", "A label such as S1 counts that element's sites, in the structure's order.", "The formation energy is relative to fcc Cu, rhombohedral Sb and orthorhombic S₈.", "r²SCAN+rVV10 puts Cu's and Ag's filled d levels too high, so such a compound's gap is typically 0.6 to 1.1 eV too narrow, and can close."], "values": {"formation_energy_eV_per_atom": -0.327, "energy_above_hull_meV_per_atom": 2, "cohesive_energy_eV_per_atom": 3.6, "band_gap_eV": 0.98, "gap_is_direct": false, "least_direct_gap_eV": 1.04, "density_g_per_cm3": 5.04, "volume_Å3_per_atom": 20.54, "magnetic_order": "none", "formation_energy_with_spin_orbit_eV_per_atom": -0.322, "band_gap_with_spin_orbit_eV": 0.97, "least_direct_gap_with_spin_orbit_eV": 1.01, "dimensions_of_bonding": 2, "is_polar": false, "nearest_neighbours_Å": {"Cu–S": 2.27, "Sb–S": 2.44}, "neighbours": {"Cu": "4 S (2 at 2.27 and 2 at 2.30 Å) [CuS₄ tetrahedron]", "Sb": "5 S (1 at 2.44, 2 at 2.58 and 2 at 3.14 Å) [SbS₃ trigonal pyramid; 1 more S at 3.69 Å]", "S1": "2 Cu at 2.27 Å (111° apart) and 2 Sb at 2.58 Å", "S2": "2 Cu at 2.30 Å and 3 Sb (1 at 2.44 and 2 at 3.14 Å)"}, "shortest_distances_of_other_pairs_Å": {"Cu–Sb": 3.42, "Cu–Cu": 3.74, "Sb–Sb": 3.77}, "lowest_mixture_of_other_formulas": [{"formula": "Cu9Sb4S12", "space_group": "R3", "share_of_atoms": 0.694, "formation_energy_eV_per_atom": -0.347, "structure_is_by_analogy": true}, {"formula": "Sb2S3", "space_group": "Pnma", "share_of_atoms": 0.278, "formation_energy_eV_per_atom": -0.319, "structure_is_from": "the Materials Project"}, {"formula": "Sb", "share_of_atoms": 0.028}], "energy_above_that_mixture_meV_per_atom": 2}, "measured": ["Measured at an unlisted temperature: a = 6.016 Å, b = 3.797 Å and c = 14.499 Å (Razmara et al., Mineralogical Magazine, 1997; COD 9009503). The relaxed volume is 0.8% smaller. In the measured cell, the relaxed fractional coordinates put every atom within 0.06 Å of its measured place.", "The measured enthalpy of formation is −0.329 eV per atom, at 298 K, by electromotive force measurements, taken here to be of the form with space group Pnma (quoted by Babanly et al., Kimya Problemleri, 2024).", "The measured optical gap is 1.4 eV, taken as an indirect edge, at an unstated temperature, by diffuse reflectance, on a powder, taken here to be of the form with space group Pnma (Takei et al., Thin Solid Films, 2014).", "The measured bulk modulus is 49 ± 3 GPa, by x-ray diffraction under pressure, on a single crystal (Comodi et al., European Journal of Mineralogy, 2018).", "The measured hardness is 2.26 GPa, a mean Vickers hardness, by microindentation, on a polished section of the mineral (Young, thesis, 1961).", "The measured melting point is 825 K, by cooling arrests of seeded melts (Wachtel and Noreika, Journal of Electronic Materials, 1980).", "The measured standard entropy is 36.88 ± 0.95 J/(K·mol of atoms), at 298 K, from electromotive force measurements (quoted by Babanly et al., Kimya Problemleri, 2024).", "The measured thermal conductivity of the lattice is 1.5 W/(m K), at 300 K (quoted by Skoug, thesis, 2011).", "The measured ionisation energy is 4.98 eV, by x-ray photoemission, on a polycrystalline film (Whittles et al., 2017).", "The measured electron affinity is 3.43 eV, as ionisation energy less the indirect gap at 300 K, by photoemission and optical absorption, on a polycrystalline film (Whittles et al., 2017).", "A measured enthalpy of formation is usually for about 298 K, and from the elements in their standard states. It includes zero-point motion and the heat that the compound and its elements take up from 0 K, which a calculated formation energy leaves out.", "Measured: band gap 1.5 eV.", "Measured: band gap 1.5 eV (approximate).", "Measured: density 4.95 g/cm³ (chalcostibite).", "Measured: density 5.01 g/cm³ (chalcostibite, calculated from X-ray cell).", "Measured: density 4.98 g/cm³ (orthorhombic).", "Measured: formation enthalpy -126.9 kJ/mol (powder, 298 K, EMF with a Cu+ solid electrolyte).", "Measured: formation enthalpy -127 kJ/mol (at 298 K, by electromotive force measurements).", "Measured: formation enthalpy -119 kJ/mol, or -0.308 eV/atom (298 K, EMF).", "Measured: optical gap 1.5 eV (surface oxidised to antimony oxide, optical measurements).", "Measured: smallest direct gap 1.41 eV (orthorhombic chalcostibite, powder, UV-VIS-NIR diffuse reflectance).", "Measured: smallest direct gap 1.6 eV (300 K, optical absorption).", "Measured: volume 20.69 Å³/atom (diffraction).", "Measured: volume 20.70 Å³/atom (diffraction)."], "structure": {"cell": {"a": 6.045, "b": 3.772, "c": 14.41}, "sites": [["Cu", "4c", 0.2458, 0.25, 0.1736], ["Sb", "4c", 0.2738, 0.25, 0.9364], ["S", "4c", 0.1216, 0.25, 0.3224], ["S", "4c", 0.378, 0.25, 0.5986]], "relaxed_in": "r²SCAN+rVV10", "before_relaxation": {"source": "a measured one from the Crystallography Open Database", "space_group": "Pnma", "cell": {"a": 6.016, "b": 3.797, "c": 14.499}, "sites": [["Cu", "4c", 0.2463, 0.25, 0.1721], ["Sb", "4c", 0.2755, 0.25, 0.9364], ["S", "4c", 0.131, 0.25, 0.3213], ["S", "4c", 0.376, 0.25, 0.596]]}}, "notes_on_the_results": {"notes": ["Through its 4 S, Cu shares an edge with 1 Sb, and corners with 4 Cu (Cu–S–Cu 110 to 111°) and 8 Sb. Through its 5 S, Sb shares edges with 1 Cu and 4 Sb, and corners with 8 Cu.", "The strongest bonds, judged by their lengths, form layers, and the shortest contact between those is Sb–S at 3.14 Å. The longer bonds between the layers would make it count as three-dimensional if all were about 0.1 Å shorter, so calling it layered says little about how firmly the layers hold.", "Learned potentials relaxed some other structures of this formula and put them higher, and DFT didn't calculate them, so one may still be lower. The nearest are in space groups C2/c and Cc, and are estimated to lie about 30 and 35 meV per atom higher.", "The relaxed crystal is itself among the listed phases, one from the Materials Project, and the Materials Project or the COD lists a sample in its space group.", "No moments survive from a start with parallel spins.", "The band gap is indirect, from Γ to a point near k = (0.49, 0.47, 0.47). The least direct gap lies at a point near k = (0.13, 0, 0). Here k is in the reciprocal axes of the conventional cell."]}, "run_times": {"relaxation_and_ground_state": ["r²SCAN+rVV10 single point, 2 runs (16 atoms, 24 k-points): 10 s and 23 s (spin-polarised) on 4 vCPUs.", "r²SCAN+rVV10 relaxation, 2 runs (16 atoms): 21 s (120 k-points, 2 steps) and 2.5 min (56 k-points, 10 steps) on 4 vCPUs.", "r²SCAN+rVV10 single point with band energies, 3 runs (16 atoms, 30 k-points): from 6 s (bands at 29 k-points) to 11 s (bands at 56 k-points) on 16 vCPUs (AMD EPYC), summing to 24 s.", "r²SCAN+rVV10 single point with band energies, 2 runs (16 atoms, 30 k-points): 14 s (bands at 15 k-points) and 16 s (bands at 22 k-points) on 4 vCPUs (AMD EPYC).", "r²SCAN+rVV10+SOC single point with band energies (16 atoms, 24 k-points, bands at 15 k-points): 10 s on 16 vCPUs (AMD EPYC).", "Together these used 25 vCPU-minutes."]}}